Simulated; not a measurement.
{"formula": "AuAsOS", "space_group": "P2_1", "property": "doping limits", "method": {"name": "r²SCAN supercells of the charged native defects, at one k-point, corrected for their size, and set against HSE06's band edges", "program": "VASP 6.6.1, with our DFT code for the band edges and the permittivity, and pydefect 0.10.1 for the correction", "known_error": "Where two crystals' limits differed by 0.75 eV or more, the one with the lower value had reached the higher measured carrier density in 26 of 26 p-type pairs, mostly against three oxides, and 36 of 47 n-type ones, and in wide gaps the limits can be too hopeful by 0.7 eV or more."}, "notes": ["The limits are from vacancies of Au, As, O and S; interstitial Au, As, O and S; the antisites O on As, O on Au, S on As, S on Au, As on O, As on Au, Au on O, Au on S, As on S and Au on As. Net charges are in brackets, with any spin. With its electrons paired, each is taken at its usual charges, or, if it has none, at growing charges of both signs, up to one that is too great for it, and beyond 4 only as far as its ions' full charges lead. Unpaired electrons are tried where one of those states has a level for them. A listed state needn't be the defect's stable one anywhere in the gap, and at a high charge may include carriers that the host traps beside it. The supercell has 64 atoms, and its images lie 11.3 Å apart. There, at one mean-value k-point, away from Γ, VASP relaxed 162 defect structures with PBEsol, and then, with r²SCAN, each defect's best at each charge that it held. A relaxation stops, often at its first step in the second functional, once it is predicted to gain under 4 meV more in the first or 8 meV in the second, and that gain is counted. One that runs out of steps may have up to 50 meV left. The size correction (after Kumagai and Oba) uses a static permittivity of 6.1 to 8.6 by axis.", "A limit is the Fermi level at which the first of these native defects costs nothing, and says nothing of whether a dopant dissolves or is shallow.", "The remaining notes are on the crystal's structure and ground state.", "In our tests on compounds of Rh, Ir, Pd, Pt or Au with oxygen or a halogen, the gap in r²SCAN was typically 30 to 50% narrower than HSE06's, which may itself be too wide.", "With spin–orbit coupling a gap in r²SCAN is usually too narrow, so it needn't be nearer the real one than the gap without."], "caution": "The crystal's structure or ground state is in some doubt; see the notes after the results.", "structure": {"cell": {"a": 6.607, "b": 4.559, "c": 12.325, "beta": 98.16}, "sites": [["Au", "2a", 0.0544, 0, 0.1866], ["Au", "2a", 0.3406, 0.2102, -0.0003], ["As", "2a", 0.0335, 0.7502, 0.5926], ["As", "2a", 0.452, 0.3899, 0.7046], ["O", "2a", 0.0804, -0.077, 0.466], ["O", "2a", 0.2971, 0.6286, 0.6151], ["S", "2a", 0.2229, 0.2003, 0.8141], ["S", "2a", 0.3598, 0.2465, 0.1874]], "relaxed_in": "r²SCAN", "starting_structure": "a calculated one from the Open Quantum Materials Database"}, "values": {"host_band_gap_eV": 2.87, "p_type_limit_above_valence_band_eV": null, "n_type_limit_below_conduction_band_eV": null, "growth_for_these_limits": "the best for each doping", "are_only_lower_bounds": true}, "ground_state": {"method": "r²SCAN", "program": "our DFT code", "energy_above_hull_meV_per_atom": 65, "magnetic_order": "none"}, "notes_on_the_results": {"notes": ["Aligned by the mean electrostatic potential, HSE06's valence-band top lies 0.32 eV below r²SCAN's, and its conduction-band bottom 0.25 eV above r²SCAN's, whose gap is 2.29 eV with the supercell's settings. These values leave out spin–orbit coupling, which narrows the ground state's gap by 0.14 eV. In compounds of Au, HSE06's gap may err either way, and the limits with it, which we haven't checked. The chemical potentials are bounded by the crystal's competing phases, calculated in our DFT code with r²SCAN at 0 K, and by O₂ at 1000 K and 1 bar, with free energies from CODATA and the NIST-JANAF tables. Any lower form of its own formula is ignored. These energies put the crystal 65 meV per atom above its competing phases of other formulas, so it is taken as level with them, which narrows the chemical potentials' range or fixes them. No growth is in equilibrium with so unstable a crystal. Its own atoms' chemical potentials are on average 0.07 eV higher than those that are used, and one element's may be many times that, which could shift a limit either way.", "p-type limit: not settled, since the whole cell rearranged around one form of interstitial As (3+), one form of interstitial Au (3+) and As on Au (4+), which might pin first. The structures that did settle put it at 0.07 eV or more, counted from the valence-band top into the gap. With the Fermi level at that value, As on Au (2+) costs nothing. This is with chemical potentials, counted from the elements at 0 K, of −0.08 eV for Au, −0.24 eV for As, −1.95 eV for O and −0.17 eV for S, in equilibrium with solid As₂O₃ from the Materials Project, solid AuS from our own calculations, solid Au₂AsS₂ from our own calculations and solid Au₂S from the Materials Project. The limit depends on how stable solid AuS and solid Au₂AsS₂ really are, for which only a predicted structure was used.", "In that growth, with the Fermi level at the valence-band top, the formation energies, in the order in which the donors would pin it, are −0.13 eV for As on Au (2+), 0.11 eV for the O vacancy (2+), 0.20 eV for interstitial Au (+), 0.33 eV for As on Au (+, spin 1/2), 1.01 eV for interstitial As (3+), 0.72 eV for interstitial Au (2+, spin 1/2), 0.41 eV for the O vacancy (+, spin 1/2), 1.36 eV for interstitial Au (3+), 1.02 eV for interstitial As (2+, spin 1/2), 0.53 eV for S on As (+), 0.57 eV for S on Au (+), 1.81 eV for As on O (3+), 0.66 eV for Au on O (+), 0.92 eV for Au on S (+), 1.32 eV for As on O (+), 2.12 eV for O on Au (+) and 4.90 eV for O on As (+). Where a defect costs more at a greater charge, by these energies it never takes that charge with the Fermi level in the gap. For the S vacancy (2+), interstitial As (5+), a lower form of O on Au (+), O on Au (3+), a lower form of S on Au (+), S on Au (3+), As on O (5+), As on O (2+) and Au on S (3+) there is only a rough estimate from PBEsol, by which each would pin the Fermi level later. As on Au (2+) has 2 S at 2.29 to 2.32 Å and 2 Au at 2.57 to 2.61 Å, where Au had 2 S at 2.31 Å, and lies 1.2 Å off the site.", "n-type limit: not settled, since the whole cell rearranged around one form of Au on As (2−), which might pin first. The structures that did settle put it at 1.28 eV or more, counted from the conduction-band bottom into the gap. With the Fermi level at that value, the Au vacancy (−) costs nothing. This is in the same growth. The limit depends on how stable solid AuS really is, for which only a predicted structure was used.", "In that growth, with the Fermi level at the conduction-band bottom, the formation energies, in the order in which the acceptors would pin it, are −1.28 eV for the Au vacancy (−), −1.56 eV for interstitial O (2−), −1.36 eV for interstitial S (2−), −0.43 eV for S on Au (−), −0.30 eV for As on S (−), −0.01 eV for As on O (−), 0.33 eV for Au on O (3−), 0.23 eV for O on Au (−), 0.74 eV for Au on O (2−, spin 1/2), 0.81 eV for Au on As (2−), 0.64 eV for Au on O (−), 1.18 eV for Au on S (−), 2.39 eV for Au on As (−, spin 1/2) and 3.07 eV for O on As (−). Where a defect costs more at a greater charge, by these energies it never takes that charge with the Fermi level in the gap. For the S vacancy (2−), the As vacancy (3−), interstitial O (−), interstitial S (−), a lower form of O on As (−), O on As (3−), O on As (5−), a lower form of O on Au (−), O on Au (3−), As on O (3−), a lower form of Au on O (−), a lower form of Au on O (3−), a lower form of Au on O (2−, spin 1/2), a lower form of Au on S (−), Au on S (3−) and Au on S (2−) there is only a rough estimate from PBEsol, by which each would pin the Fermi level later. Around the Au vacancy (−), its 2 nearest S (at first 2.31 Å away) move about 0.3 Å inwards.", "O on As (3+), S on Au (2+), Au on O (3+) and Au on O (2+) are left out, since each doesn't hold that charge here, and takes electrons from the valence band or from distant atoms. S on Au (3−) and S on Au (2−) are left out, since each doesn't hold that charge here, and gives electrons to the conduction band or to distant atoms. O on As (2−) is left out, since it gave no energy, so a limit may in truth lie deeper in the gap. Whether a defect holds a charge was tested only in PBEsol or r²SCAN, so a state that is left out might be held with the Fermi level between r²SCAN's band edge and HSE06's. A hole or an electron in a wide orbital that is made of a band's own states is taken to move with that band's edge from r²SCAN to HSE06. The formation energies above include that change, which is 0.65 eV for O on As (+).", "The remaining notes are on the crystal's structure and ground state.", "The crystal's relaxation moved far from the starting structure."]}, "run_times": {"this_property": ["Our DFT code, r²SCAN single point (16 atoms, 32 k-points): 29 s on 4 vCPUs (Intel Xeon).", "Our DFT code, HSE06 single point with band energies (16 atoms, 32 k-points, bands at 6 k-points): 2.5 min on 16 vCPUs (AMD EPYC).", "Our DFT code, r²SCAN single point with band energies (16 atoms, 70 k-points, bands at 4 k-points): 69 s on 4 vCPUs (Intel Xeon).", "Our DFT code, r²SCAN DFPT Γ-point phonons, permittivity and Born charges with their ground state (16 atoms, 40 k-points, further k-points of its own for the field's response): 53 s on 16 vCPUs (AMD EPYC).", "pydefect, finite-size charge corrections, 193 runs: 1 to 4 s each on 4 vCPUs, summing to 7.3 min.", "Its runs, timed or not, include those on the perfect crystal, and any on an element, but not those behind its hull of competing phases."]}}